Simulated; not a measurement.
{"formula": "Cs2YCu3F12", "space_group": "C2/m", "property": "band gap", "method": {"name": "HSE06, without phonons or spin–orbit coupling", "program": "dft", "known_error": "In our tests HSE06 and r²SCAN disagreed on which magnets are half-metals, as on Co₂MnSi and Co₂FeSi, and we have no test of one spin's gap against measurement."}, "notes": ["HSE06 exaggerates a metal's splitting of the spins, and can make a half-metal of one that really has no such gap, or no moments.", "The calculation keeps the crystal's symmetry, so it could miss a gap that needs orbitals or charges to order, or atoms to pair.", "The remaining notes are on the crystal's structure and ground state.", "Without a U, r²SCAN can turn an insulating oxide or halide with moments into a metal.", "r²SCAN can give a metal moments that are too large, or that the real one lacks, and can choose the wrong order."], "caution": "The crystal's structure or ground state is in some doubt; see the notes after the results.", "structure": {"cell": {"a": 12.515, "b": 7.45, "c": 7.669, "beta": 125.71}, "sites": [["Cs", "4i", 0.3983, 0, 0.169], ["Y", "2a", 0, 0, 0], ["Cu", "2c", 0, 0, 0.5], ["Cu", "4f", 0.25, 0.25, 0.5], ["F", "4i", 0.1034, 0, 0.8568], ["F", "4i", 0.2977, 0, 0.4976], ["F", "8j", 0.116, 0.1858, 0.5363], ["F", "8j", 0.1224, 0.2324, 0.1935]], "relaxed_in": "r²SCAN", "starting_structure": "a calculated one from the Alexandria database"}, "values": {"band_gap_eV": 0.0, "gap_of_one_spin_eV": 4.87}, "ground_state": {"method": "r²SCAN", "program": "dft", "energy_above_hull_meV_per_atom": 34, "band_gap_eV": 0.0, "magnetic_order": "ferrimagnetic"}, "notes_on_the_results": {"notes": ["The bands touch, cross or nearly do, so any gap is under 0.05 eV.", "The band edges aren't followed once the gap has closed, so how far the bands overlap or have crossed is unknown.", "It is a half-metal in HSE06: the majority spin has a gap of 4.87 eV, with the Fermi level about 1.3 eV above the gap's lower edge.", "In r²SCAN it is a half-metal too.", "The remaining notes are on the crystal's structure and ground state.", "The crystal's relaxation began in space group R-3m with 18 atoms in the primitive cell, and didn't keep that symmetry.", "Against the structure on which the magnetic orders were first compared, the lowest one's relaxation strains the crystal by up to 3.4% and shifts atoms by up to 0.24 Å."]}, "run_times": {"this_property": ["HSE06 single point with band energies (18 atoms, 60 k-points, bands at 8 k-points, spin-polarised): 2.1 min on 16 vCPUs (Intel Xeon).", "HSE06 single point with band energies (18 atoms, 60 k-points, bands at 8 k-points, spin-polarised): 83 s on 32 vCPUs (Intel Xeon).", "PBEsol+U single point, 2 runs (18 atoms, 2×2×2 k-mesh, spin-polarised): 11 to 13 s each on 4 vCPUs (Intel Xeon).", "PBEsol+U search for the lowest filling of the orbitals (18 atoms, 2×2×2 k-mesh, spin-polarised, light settings): 96 s on 4 vCPUs (Intel Xeon).", "Together these used 86 vCPU-minutes."]}}